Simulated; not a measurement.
{"formula": "BaSrIn", "space_group": "Pnma", "property": "relaxed structure and formation energy", "method": {"name": "r²SCAN", "program": "dft", "known_error": "On alloys and other crystals with few anions or none in our tests, it missed measured formation enthalpies by 0.05 eV per atom and volumes by 1.5% on average. Its competing phases and elements may have used one too. Put on one zero, their energies agreed within 0.13 meV per atom in nine of ten, but about one magnetic run in fifty ended in another state."}, "notes": ["A learned potential took the relaxation's first steps, and DFT finished it. No distortion of lower symmetry was looked for, except any that an order of spins or orbitals brings, so the crystal may be unstable against one.", "The hull is built from a list of measured and predicted phases of these elements, in the same method. Most of those were relaxed by a learned potential and then loosely by DFT, which in a few left the potential's cell as it was.", "The states at the Fermi level are averaged over about 0.1 eV.", "The formation energy is relative to bcc Ba, fcc Sr (ferromagnetic in r²SCAN, unlike the real metal; the moments lower that metal by about 8 meV per Sr atom) and tetragonal In.", "Our list of phases has no other structure of this formula, so none was compared."], "values": {"formation_energy_eV_per_atom": -0.414, "energy_above_hull_meV_per_atom": 21, "cohesive_energy_eV_per_atom": 2.49, "band_gap_eV": 0.0, "states_at_fermi_level_per_eV_per_atom": 1.29, "unenhanced_sommerfeld_coefficient_mJ_per_K2_per_mol_of_atoms": 3.03, "density_g_per_cm3": 4.47, "volume_Å3_per_atom": 42.05, "magnetic_order": "none", "dimensions_of_bonding": 3, "is_polar": false, "nearest_neighbours_Å": {"Ba–In": 3.52, "Sr–In": 3.59}, "neighbours": {"Ba": "5 In (4 at 3.52 to 3.64 and 1 at 4.31 Å), 6 Sr at 3.98 to 4.33 Å and 2 Ba at 4.28 Å", "Sr": "5 In (1 at 3.59, 2 at 3.61 and 2 at 4.18 Å), 6 Ba at 3.98 to 4.33 Å and 2 Sr at 4.16 Å", "In": "5 Ba (4 at 3.52 to 3.64 and 1 at 4.31 Å) and 5 Sr (1 at 3.59, 2 at 3.61 and 2 at 4.18 Å)"}, "lowest_mixture_of_other_formulas": [{"formula": "Sr28In11", "space_group": "Imm2", "share_of_atoms": 0.464, "formation_energy_eV_per_atom": -0.388, "structure_is_from": "the Materials Project"}, {"formula": "Ba28In11", "space_group": "Imm2", "share_of_atoms": 0.3, "formation_energy_eV_per_atom": -0.395, "structure_is_by_analogy": true}, {"formula": "BaIn", "space_group": "Cmcm", "share_of_atoms": 0.235, "formation_energy_eV_per_atom": -0.579, "structure_is_from": "the Materials Project"}], "energy_above_that_mixture_meV_per_atom": 21}, "structure": {"cell": {"a": 7.882, "b": 5.851, "c": 10.942}, "sites": [["Ba", "4c", 0.1715, 0.25, 0.0716], ["Sr", "4c", 0.0279, 0.25, 0.6898], ["In", "4c", 0.2164, 0.25, 0.3913]], "relaxed_in": "r²SCAN", "before_relaxation": {"source": "a calculated one from the Alexandria database", "space_group": "Pnma", "cell": {"a": 7.823, "b": 5.878, "c": 10.982}, "sites": [["Ba", "4c", 0.1769, 0.25, 0.0716], ["Sr", "4c", 0.0286, 0.25, 0.6954], ["In", "4c", 0.2125, 0.25, 0.3929]]}}, "notes_on_the_results": {"notes": ["No lower state came from starting with parallel or opposed spins."]}, "run_times": {"relaxation_and_ground_state": ["The learned potential PET-MAD, first guess at the structure, which DFT may not use (12 atoms): 12 s on 4 vCPUs (Intel Xeon).", "r²SCAN single point, 7 runs (12 atoms): from 17 s (72 k-points, light settings) to 2.6 min (72 k-points, spin-polarised, light settings) on 4 vCPUs, summing to 7.8 min.", "r²SCAN single point, 3 runs (spin-polarised, light settings): from 24 s (12 atoms, 72 k-points) to 79 s (24 atoms, 48 k-points) on 16 vCPUs (AMD EPYC), summing to 2.6 min.", "r²SCAN relaxation, 2 runs (12 atoms): 13 s (180 k-points, 2 steps) and 21 s (80 k-points, 7 steps) on 16 vCPUs (AMD EPYC).", "r²SCAN single point with band energies (12 atoms, 96 k-points, bands at 84 k-points): 19 s on 16 vCPUs (AMD EPYC).", "Together these used 87 vCPU-minutes."]}}